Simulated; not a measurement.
{"formula": "K6CuSi2O8", "space_group": "P-1", "property": "vacancy", "of": {"defect": "Cu vacancy", "charge": 0}, "method": {"name": "r²SCAN supercell, relaxed in a fixed cell", "program": "dft", "known_error": "In 25 pure metals the vacancy's energy was 0.3 eV from the measured one on average and up to 1.1 eV off, and five vacancies other than O's in compounds with a gap were 0.2 to 1.1 eV too low; no alloy or metallic compound was checked, and of magnetic compounds only two oxides, whose O vacancies were 0.3 and 0.9 eV too high."}, "notes": ["Only the neutral defect was calculated, though in a crystal with a gap a charged one may cost less.", "The remaining notes are on the crystal's structure and ground state.", "r²SCAN can choose the wrong magnetic order, or give one to a crystal that really has none."], "caution": "The crystal's structure or ground state is in some doubt; see the notes after the results.", "structure": {"cell": {"a": 6.17, "b": 6.675, "c": 7.499, "alpha": 83.28, "beta": 87.48, "gamma": 69.87}, "sites": [["K", "2i", 0.1996, 0.1953, 0.5255], ["K", "2i", 0.2738, 0.3137, 0.0597], ["K", "2i", 0.3462, 0.6701, 0.3347], ["Cu", "1a", 0, 0, 0], ["Si", "2i", 0.2186, 0.7399, 0.7685], ["O", "2i", 0.0191, 0.0423, 0.2526], ["O", "2i", 0.1677, 0.5318, 0.7144], ["O", "2i", 0.254, 0.7291, 0.9895], ["O", "2i", 0.4363, 0.7754, 0.6579]], "relaxed_in": "r²SCAN", "starting_structure": "a calculated one from the Materials Project"}, "values": {"formation_energy_with_its_atom_put_in_its_element_eV": null, "element_as": null, "change_of_net_moment_muB": null}, "ground_state": {"method": "r²SCAN", "program": "dft", "energy_above_hull_meV_per_atom": 0, "magnetic_order": "antiferromagnetic"}, "notes_on_the_results": {"notes": ["Its energy isn't settled. It changes the moments of atoms over 5.1 Å away by up to 0.8 μB, so the supercell has left the crystal's magnetic state. In a supercell of 68 atoms that repeats every 10.1 Å, the calculation gave 2.43 eV for the vacancy, against fcc Cu (space group Fm-3m). The cell's net moment changed by 1.00 μB. A lone vacancy's energy in this crystal may be very different, so nothing here counts as a value. A learned potential (PET-OMat) gave DFT its first guess. Three further starting structures for DFT had a new bond between two of the vacancy's anions. Those gave no clearly lower form.", "The remaining notes are on the crystal's structure and ground state.", "Without a U, the gap in r²SCAN of a compound with moments on an open d shell can be several times too narrow."]}, "run_times": {"this_property": ["The learned potential PET-OMat, relaxations of a supercell with a vacancy (67 atoms, 1 defect position): 69 s on 16 vCPUs (Intel Xeon).", "r²SCAN relaxation in a fixed cell, 13 runs (8 k-points, spin-polarised): from 32 s (67 atoms, 2 steps) to 5.2 min (67 atoms, 19 steps) on 16 vCPUs, summing to 26 min.", "r²SCAN single point, 12 runs (spin-polarised): from 14 s (34 atoms, 16 k-points) to 80 s (67 atoms, 8 k-points) on 16 vCPUs, summing to 9.3 min.", "Together these used 9.7 vCPU-hours.", "Its runs, timed or not, include those on the perfect crystal, but not any shared ones behind its element's energy."]}}